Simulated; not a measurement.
{"formula": "CsKBiF6", "space_group": "P-31c", "property": "Bader charges", "method": {"name": "r²SCAN, with Bader's analysis of the density", "program": "our DFT code", "known_error": "In our tests on over 100 crystals, our DFT code's and VASP's mean charges of an element differed by 0.01 e in the median, and by about 0.3 e at most, in perchlorates, where our DFT code's match a calculation with all the electrons."}, "notes": ["A Bader charge is not an oxidation state: in a salt it's usually smaller, and in an alloy it also counts how the atoms share the space.", "Our own script averages the atoms' charges, and gives any maximum of the density on a bond between two like atoms of a non-metal or metalloid to those atoms.", "The values leave out spin–orbit coupling.", "The remaining notes are on the crystal's structure and ground state.", "r²SCAN can choose the wrong magnetic order, or give one to a crystal that really has none."], "caution": "The crystal's structure or ground state is in some doubt; see the notes after the results.", "values": {"mean_charges_e": {"Cs": 0.95, "K": 0.91, "Bi": 2.53, "F": -0.73}, "mean_basin_volumes_Å3": {"Cs": 38.2, "K": 20.2, "Bi": 14.9, "F": 18.7}}, "structure": {"cell": {"a": 6.599, "c": 11.608}, "sites": [["Cs", "2b", 0, 0, 0], ["K", "2c", "1/3", "2/3", 0.25], ["Bi", "2d", "2/3", "1/3", 0.25], ["F", "12i", 0.0575, 0.4032, 0.6479]], "relaxed_in": "r²SCAN", "starting_structure": "a calculated one from the Alexandria database"}, "ground_state": {"method": "r²SCAN", "program": "our DFT code", "energy_above_hull_meV_per_atom": 76, "magnetic_order": "ferromagnetic", "kind_of_order_is_decided_in_this_method": false}, "notes_on_the_results": {"notes": ["The basins leave out 15% of the cell, where the density is under 0.001 electrons per bohr³.", "The remaining notes are on the crystal's structure and ground state.", "The magnetic order is undecided, since a rougher run with opposed spins, which are slight within the atomic spheres, ended near or below parallel spins and wasn't followed up.", "Where a spin is spread over several atoms, as here, the gap in r²SCAN was typically about half of HSE06's in our tests.", "By the formula's charges, its Bi has a partly filled s shell, so in the real crystal those ions may split into two valences, and have no moments. In our tests the lowest forms of BaBiO₃, SrBiO₃ and BiO₂ had two Bi sites and no moments."]}, "run_times": {"this_property": ["Our DFT code, r²SCAN single point with Bader charges (18 atoms, 144 k-points, spin-polarised): 40 s on 16 vCPUs (Intel Xeon)."]}}